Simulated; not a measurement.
{"formula": "Ti3WN4", "space_group": "Pm-3m", "property": "dilute substitutional solute", "of": {"solute": "Al"}, "method": {"name": "r²SCAN supercell, relaxed in a fixed cell and corrected for its strain", "program": "dft", "known_error": "In pure non-magnetic metals, plain r²SCAN missed 22 measured heats of solution by 0.13 eV on average and up to 0.5, 32 changes of volume by 0.6 Å³ and up to 3.8, with transition metals' the worst, and 18 bindings with a vacancy by 0.07 eV and up to 0.2, and all three heats at saturation were 0.3 to 0.7 eV too high; no compound was checked."}, "notes": ["One atom of Al took the place of one of W or Ti or N in a supercell of 72 atoms that repeats every 9.5 Å, and the atoms were relaxed in the fixed cell. Each of four unlike sites was calculated.", "No site between the atoms was calculated. Each relaxation kept its starting symmetry, so a lower form with less would have been missed. Zero-point motion and the entropy of vibrations are left out.", "An element's sites are numbered in the order in which the structure lists them.", "The values leave out spin–orbit coupling."], "structure": {"cell": {"a": 4.253}, "sites": [["Ti", "3c", 0, 0.5, 0.5], ["W", "1a", 0, 0, 0], ["N", "1b", 0.5, 0.5, 0.5], ["N", "3d", 0.5, 0, 0]], "relaxed_in": "r²SCAN", "starting_structure": "an ordered model of a disordered alloy, made by putting other elements into a structure from the Materials Project or the Crystallography Open Database and relaxing it with the learned potential PET-OMat"}, "values": {"heat_of_solution_from_its_element_eV": null, "heat_of_solution_at_saturation_eV": null, "change_of_volume_Å3_per_solute_atom": null}, "ground_state": {"method": "r²SCAN", "program": "dft", "energy_above_hull_meV_per_atom": 138, "magnetic_order": "none"}, "notes_on_the_results": {"notes": ["With the Al on W, a check fails. The crystal itself has a lower form, into which the defect lets it relax. With the atom put back, the supercell of 72 atoms relaxes to 6 meV per atom under the crystal, or 0.42 eV in all. There W has moved furthest, by 0.24 Å, and to within 0.1 Å the space group is R-3. In a metal, so small a gain may come from the sampling of k-points. So the numbers below are only as calculated, and none counts as a value.", "Its heat of solution on W is −3.19 eV, counted from fcc Al (space group Fm-3m), so dissolving it gives off heat. By these energies the host can't form from its gas at 1000 K and 1 bar, so that is in the growth that needs the least of it, with a chemical potential, counted from the element at 0 K, of 0.00 eV for W, in equilibrium with elemental W and solid TiN from the Materials Project. It would be −1.44 eV on Ti, 7.19 eV on N2 and 7.89 eV on N1. At saturation the heat on W is −0.89 eV, with chemical potentials, counted from the elements at 0 K, of −2.30 eV for Al and 0.00 eV for W, in equilibrium with elemental W, solid TiN from the Materials Project and solid AlN from the Materials Project. With little or no cost even then, it may dissolve far beyond the dilute limit, or form a compound that isn't listed. The host lies 138 meV per atom above its competing phases, which set the chemical potentials. Its own atoms' are on average that much higher, and one element's may be several times that, which would shift the heats.", "Relaxing moves the nearest atoms: 6 N by 0.11 Å inwards on average. By the cell's stress and the host's bulk modulus, each atom of Al would shrink the crystal by 3.4 Å³, or 36% of a mean atom's volume. For the fixed cell's strain, 0.01 eV has been taken off its energy there. No moment was put on the solute.", "With the Al on Ti, a check fails. The crystal itself has a lower form, into which the defect lets it relax. With the atom put back, the supercell of 72 atoms relaxes to 4 meV per atom under the crystal, or 0.29 eV in all. There W has moved furthest, by 0.16 Å, and to within 0.1 Å the space group is P-1. In a metal, so small a gain may come from the sampling of k-points. With the Al on N2, a check fails. The crystal itself has a lower form, into which the defect lets it relax. With the atom put back, the supercell of 72 atoms relaxes to 4 meV per atom under the crystal, or 0.29 eV in all. There W has moved furthest, by 0.17 Å, and to within 0.1 Å the space group is P-1. In a metal, so small a gain may come from the sampling of k-points. That bears on no value, but does on any figure above for that site or pair."]}, "run_times": {"this_property": ["Choice of a supercell: 2 s on 16 vCPUs (AMD EPYC).", "r²SCAN single point, 15 runs: from 19 s (8 atoms, 1,944 k-points) to 4.1 min (72 atoms, 6×6×6 k-mesh) on 16 vCPUs (AMD EPYC), summing to 22 min.", "r²SCAN relaxation in a fixed cell, 8 runs (72 atoms, 3×3×3 k-mesh): from 27 s (7 steps) to 2.5 min (9 steps) on 16 vCPUs (AMD EPYC), summing to 9.9 min.", "Together these used 8.6 vCPU-hours.", "Its runs, timed or not, include those on the perfect crystal, but not any shared ones behind its elements' energies and its competing phases."]}}